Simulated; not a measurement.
{"formula": "Mg3In2Sn6", "space_group": "P-1", "property": "Bader charges", "method": {"name": "r²SCAN, with Bader's analysis of the density", "program": "our DFT code", "known_error": "In our tests on over 100 crystals, our DFT code's and VASP's mean charges of an element differed by 0.01 e in the median, and by about 0.3 e at most, in perchlorates, where our DFT code's match a calculation with all the electrons."}, "notes": ["Sites are numbered by element in the order of the structure's list, and are given only where an element's atoms differ by 0.05 e or more.", "A Bader charge is not an oxidation state: in a salt it's usually smaller, and in an alloy it also counts how the atoms share the space.", "Our own script averages the atoms' charges, and gives any maximum of the density on a bond between two like atoms of a non-metal or metalloid to those atoms.", "Electrons between the atoms, as in an electride, count as an atom's unless the density has a maximum there.", "The values leave out spin–orbit coupling.", "The remaining notes are on the crystal's structure and ground state.", "r²SCAN puts grey tin, the reference for Sn, about 0.1 eV per atom too far below white tin, the metal (against the real difference in Mehl et al., arXiv:2010.07168). So a metal's formation energy can be about 0.1 eV too high for each Sn atom, as our fit to measured intermetallics also finds, with a wide scatter. That changes its energy above the hull only where elemental Sn is a competing phase."], "caution": "The crystal's structure or ground state is in some doubt; see the notes after the results.", "values": {"mean_charges_e": {"Mg": 1.44, "In": -0.17, "Sn": -0.66}, "charges_of_unlike_sites_e": {"Sn1": -0.6, "Sn2": -0.74, "Sn3": -0.64}, "mean_basin_volumes_Å3": {"Mg": 8.5, "In": 28.9, "Sn": 32.9}}, "structure": {"cell": {"a": 5.666, "b": 5.734, "c": 8.952, "alpha": 99.82, "beta": 87.08, "gamma": 101.35}, "sites": [["Mg", "1a", 0, 0, 0], ["Mg", "2i", 0.1989, 0.097, 0.3751], ["In", "2i", 0.1556, 0.5583, 0.1605], ["Sn", "2i", 0.2628, 0.6476, 0.524], ["Sn", "2i", 0.2999, 0.191, 0.7215], ["Sn", "2i", 0.4309, 0.7667, 0.8685]], "relaxed_in": "r²SCAN", "starting_structure": "a calculated one from the Alexandria database"}, "ground_state": {"method": "r²SCAN", "program": "our DFT code", "energy_above_hull_meV_per_atom": 153, "magnetic_order": "none"}, "notes_on_the_results": {"notes": ["The remaining notes are on the crystal's structure and ground state.", "The crystal's relaxation moved far from the starting structure."]}, "run_times": {"this_property": ["Our DFT code, r²SCAN single point with Bader charges (11 atoms, 336 k-points): 32 s on 16 vCPUs (AMD EPYC)."]}}